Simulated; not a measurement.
{"formula": "MgAl2B28", "space_group": "Cm", "property": "band gap", "method": {"name": "HSE06, without phonons or spin–orbit coupling, but for the values that name the coupling", "program": "dft", "known_error": "In our tests on 150 semiconductors to which it gave 1 to 4 eV, HSE06 missed the measured gap by 0.3 eV on average, and was up to about 1 eV too narrow in ionic ones."}, "notes": ["HSE06's band edges were sought on its k-mesh, at points where the ground state's bands lie at or near their edges, and where its own levels pointed to a narrower gap. So a place that symmetry doesn't fix is usually taken from those bands, and is only rough.", "Coordinates of k are in the reciprocal axes of the conventional cell."], "caution": "The crystal's structure or ground state is in some doubt; see the notes after the results.", "values": {"band_gap_eV": 1.04, "gap_type": "indirect", "valence_top_at": "near k = (0.26, 1, −0.13)", "conduction_bottom_at": "zone-boundary point k = (1, 0, −0.5)", "least_direct_gap_eV": 1.53, "least_direct_gap_at": "near k = (1.01, 0, −0.43)", "band_gap_with_spin_orbit_eV": 1.04}, "structure": {"cell": {"a": 9.918, "b": 10.233, "c": 5.872, "beta": 125.71}, "sites": [["Mg", "2a", -0.0054, 0, 0.057], ["Al", "2a", 0.2738, 0, 0.9221], ["Al", "2a", 0.6108, 0, 0.8581], ["B", "4b", 0.0265, 0.1851, 0.3717], ["B", "4b", 0.0249, 0.1848, 0.6799], ["B", "4b", 0.0402, 0.3356, 0.5395], ["B", "4b", 0.1862, 0.3383, 0.1933], ["B", "4b", 0.1984, 0.1873, 0.3572], ["B", "4b", 0.1991, 0.1881, 0.0457], ["B", "4b", 0.2401, 0.403, 0.7378], ["B", "4b", 0.3143, 0.3324, 0.5666], ["B", "4b", 0.3161, 0.3302, 0.0692], ["B", "4b", 0.3382, 0.0852, 0.341], ["B", "4b", 0.3862, 0.417, 0.3889], ["B", "4b", 0.4064, 0.172, 0.6575], ["B", "4b", 0.4131, 0.1737, 0.1679], ["B", "4b", 0.4807, 0.0996, 0.9814]], "relaxed_in": "r²SCAN", "starting_structure": "a calculated one from the Materials Project"}, "ground_state": {"method": "r²SCAN", "program": "dft", "energy_above_hull_meV_per_atom": 22, "band_gap_eV": 0.61, "magnetic_order": "none"}, "notes_on_the_results": {"notes": ["Spin–orbit coupling doesn't change the gap in r²SCAN on this structure, and so is taken not to change HSE06's.", "The remaining notes are on the crystal's structure and ground state.", "The crystal's relaxation moved far from the starting structure.", "The crystal lies 22 meV per atom above another structure of this formula, one from the Materials Project in space group P1."]}, "run_times": {"this_property": ["HSE06 single point with band energies (31 atoms, 75 k-points, bands at 8 k-points): 40 s on 16 vCPUs (AMD EPYC).", "r²SCAN+SOC single point with band energies (31 atoms, 75 k-points, with a search for the band edges over many further k-points): 79 s on 16 vCPUs (AMD EPYC).", "Together these used 32 vCPU-minutes.", "Of these, the runs added for a study of the band edges with spin–orbit coupling (methods run: r²SCAN+SOC) used 21 vCPU-minutes.", "A calculation may also rest on runs that weren't added for it."]}}